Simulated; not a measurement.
{"formula": "VP", "space_group": "P6_3/mmc", "property": "magnetic ordering temperature, exchange couplings and magnons", "method": {"name": "r²SCAN linear response, with a classical Monte Carlo", "program": "The DFT code and UppASD 6.0.2"}, "notes": ["The spins are turned slightly, with all the electrons free to relax, and the energy is mapped on E = −Σ J e·e over pairs of unit vectors, so a positive J favours parallel spins.", "The Curie–Weiss temperature is much rougher than an ordering temperature, and can have the wrong sign where couplings compete.", "A coupling's neighbours are the number of such pairs that an atom of its first site has, on average.", "The remaining notes are on the crystal's structure and ground state.", "A non-collinear magnetic order, of which none was calculated, may be lower.", "r²SCAN can give a metal moments that are too large, or that the real one lacks, and can choose the wrong order."], "caution": "Some of these results are doubtful; see the notes after them.", "values": {"neel_temperature_K": 235, "mean_field_temperature_K": 454, "curie_weiss_temperature_K": -116, "model_keeps_the_order": true, "magnon_bandwidth_meV": 469, "fastest_magnon_speed_km_per_s": 77, "slowest_magnon_speed_km_per_s": 56, "mean_spins_with_what_they_induce_μB": {"V": 1.16}, "chief_couplings": [{"pair": "V–V", "distance_Å": 3.03, "neighbours": 2, "spins": "parallel", "J_meV": 37.6}, {"pair": "V–V", "distance_Å": 3.27, "neighbours": 4, "spins": "opposed", "J_meV": -25.7}, {"pair": "V–V", "distance_Å": 3.27, "neighbours": 2, "spins": "parallel", "J_meV": -7.7}, {"pair": "V–V", "distance_Å": 4.45, "neighbours": 4, "spins": "parallel", "J_meV": 2.7}, {"pair": "V–V", "distance_Å": 4.45, "neighbours": 8, "spins": "opposed", "J_meV": 0.4}, {"pair": "V–V", "distance_Å": 6.42, "neighbours": 12, "spins": "67% opposed", "J_meV": -1.1}, {"pair": "V–V", "distance_Å": 6.53, "neighbours": 6, "spins": "parallel", "J_meV": 1.3}, {"pair": "V–V", "distance_Å": 6.88, "neighbours": 8, "spins": "half opposed", "J_meV": 1.5}, {"pair": "V–V", "distance_Å": 6.88, "neighbours": 4, "spins": "opposed", "J_meV": -0.1}]}, "structure": {"cell": {"a": 3.267, "c": 6.053}, "sites": [["V", "2a", 0, 0, 0], ["P", "2c", "1/3", "2/3", 0.25]], "relaxed_in": "r²SCAN", "starting_structure": "a measured one from the Crystallography Open Database"}, "ground_state": {"method": "r²SCAN", "program": "dft", "energy_above_hull_meV_per_atom": 0, "magnetic_order": "antiferromagnetic"}, "notes_on_the_results": {"notes": ["In this calculation it is a metal.", "All of one atom's couplings add up to: V +174 meV. In such a sum each counts as positive where it favours this order. The model fades them out between 12 and 24 Å, and each sum is of the faded ones, though the chief couplings are given whole. Pairs that the crystal's symmetry relates have different couplings in this order, which no Heisenberg model on a rigid lattice would give. One cause may be that the order strains the cell, so that the pairs' lengths differ from those listed by up to 0.02 Å. The couplings are therefore averaged for all but the magnons, and then add up to: V +117 meV. In the model, parallel spins lie 74 meV per spin above this order, with the structure held.", "In the model this order is stable against every small turn, so no spiral, canting or other order lies lower.", "Moments this small change their size as they turn, which the model leaves out, so the temperatures may be wrong by a factor of two or more. Couplings that oppose this order cancel 42% of those that favour it. The Monte Carlo's figure is sensitive to errors in that share.", "The magnons are from linear spin-wave theory without anisotropy. The higher magnons would be broadened by the electrons' spin flips. The model holds these small moments at a fixed size, so its magnons may be far off.", "The response is on a k-mesh of 768 points, with a smearing of 0.1 eV.", "A metal's distant couplings converge slowly. In our test on 142 metals of up to 16 atoms, by the force theorem, a k-mesh 1.5 times as fine, with the couplings faded out by 36 Å, changed the mean-field temperature by a median 1%. It changed those stiffnesses and magnon speeds that we would give as values by a median 3%, and one in ten by over 14%, and it reversed the order's stability against small turns in 9 of the metals.", "The remaining notes are on the crystal's structure and ground state.", "Only estimates put some other structures of this formula higher, so one may still be lower. They rest partly on a stored DFT result in the DFT code's r²SCAN+rVV10, shifted by a fit to the scale of the DFT code's r²SCAN, and partly on a structure that a learned potential relaxed, and DFT didn't.", "In its magnetic order, a distortion strains the crystal by up to 0.3%, which is averaged out in the structure that is given."]}, "run_times": {"this_property": ["r²SCAN single point (8 atoms, 128 k-points, spin-polarised, light settings): 10 s on 4 vCPUs (AMD EPYC).", "r²SCAN single point with exchange couplings (8 atoms, 768 k-points, spin-polarised): 13 min on 8 vCPUs (Intel Xeon).", "UppASD, classical Heisenberg Monte Carlo temperature scan with the model's ground state and spin waves (4 spins and 4,168 couplings per cell, supercells of some thousands of spins): 8.9 min on 4 vCPUs (AMD EPYC).", "Together these used 2.3 vCPU-hours."]}}